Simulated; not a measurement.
{"step": "HCHO* → CH2* + O*", "face": "MnP-type RhSi(011)", "about": "Part of a network of reactions for the thermal atomic layer deposition of RhSi on itself. The slab was cut from the crystal at rev-vdW-DF2's lattice (a = 5.570, b = 3.107, c = 6.393 Å), and is 7.0 Å thick, with its lowest 50% of atoms held and Si outermost. In rev-vdW-DF2 it had the lowest surface energy of 38 endings of 9 low-index faces that aren't polar, each in its smallest cell, at chemical potentials midway between those of the film's equilibria with its two neighbouring solids. In rev-vdW-DF2's tests of this slab with Cl, CO and an adatom, a finer k-mesh than the energies' moved an energy of adsorption by up to 0.02 eV (1.2%), and more held layers by 0.05 eV (3.8%), where the percentages are of those energies' mean size. The film is taken to be this form of the crystal, though it may grow in another, or be amorphous.", "method": "Plane-wave PAW DFT in our DFT code. rev-vdW-DF2 made the structures and vibrations, from starts that learned potentials proposed, and r²SCAN+rVV10, optB88-vdW and RPBE are single points on those structures. optB88-vdW is close kin to rev-vdW-DF2, so their agreement shows little, and RPBE has no dispersion, so it binds large fragments too weakly. A star marks what is adsorbed. Each fragment is alone in its cell on a clean face, where a film that grows is crowded and rough. Energies are electronic, with no zero-point energy unless they say so. The slab is Rh48Si48, with its lowest 48 atoms held, in a cell of 1.58 nm² by 22.5 Å, with a dipole correction. Its k-mesh is 2×2 shifted for structures and 2×2 shifted for energies, which are extrapolated from a Gaussian smearing of 0.2 eV. Each energy had a search for lower electronic states. rev-vdW-DF2's also tested for a magnet, and the other methods have spin only where it found one. Wavenumbers are with the slab held still, so by the reduced mass the stretch of a bond to one of its atoms is too low, by up to about half where that atom is much the lighter. Reactants and products are each at their lowest found, and apart, from runs that aren't among those timed here. Free molecules and solids were relaxed in rev-vdW-DF2 too, in cells and meshes of their own, and each method has one cutoff for them and the slab. Atoms count as bonded within 1.22 times the sum of their covalent radii plus 0.1 Å, and hollows of different stacking aren't told apart.", "search": "The learned potential PET-MAD began 18 scans and 40 guesses with the bonds half made, and refined the lowest, which it also tried at 24 other places. Another learned potential climbed from 32 copies of the lowest tops. DFT tried 4 of the lowest paths, and a lower one may exist. Moves between sites and conformers are taken to be faster than the step. One calculator jumped between all these structures, which is the likely cause of any warning on its trajectory's energy.", "known_errors": ["Against 15 barriers of small molecules on Ru, Rh, Ir and NiAl, derived from measurements (three are those of functionals that match molecular beams, one of them RPBE), the mean absolute error was 0.41 eV (46% of the mean size) in rev-vdW-DF2, 0.50 (55%) in r²SCAN+rVV10, 0.35 (39%) in optB88-vdW and 0.16 (18%) in RPBE. On average rev-vdW-DF2 put the 7 from the gas 0.56 eV (77%) too low, the 5 splittings on the surface 0.29 eV (31%) too low and the 3 recombinations 0.28 eV (22%) too high. In rev-vdW-DF2, 29 differences between them of over 0.2 eV (0.87 on average) were 58% off, and 86% had the right sign. So rev-vdW-DF2 missed our pass mark (0.2 eV and 25%, with differences under 50% off and 85% right in sign). RPBE met it. Trends between faces are barely tested. No measured case had a halogen, a precursor or a large ligand, or was on Mo or a silicide.", "A random 162 steps were searched again on PET-MAD alone, about three times as hard and from another seed. In rev-vdW-DF2 its top was over 0.1 eV lower (about 14% of a typical barrier) in 24, and that much higher in 11. Only 10 of the lower ones were converged saddles that lead to the products, and those were at most 0.5 eV lower.", "As a test of the program alone, VASP made r²SCAN+rVV10 single points on the same structures for 1099 steps of smaller fragments without spin. Its barriers differed from our DFT code's by a mean 0.004 eV (0.6% of their mean size), and by at most 0.03."], "outcome": "The top is a saddle that was converged on DFT's forces, with a negative curvature along its mode. DFT relaxations from its two sides gave the structures before and after it. Those could stop at 0.05 eV/Å, so either may be a shelf and no true minimum.", "top_above_the_reactants_eV": {"rev-vdW-DF2": 1.2, "r²SCAN+rVV10": 1.35, "optB88-vdW": 1.15, "RPBE": 1.21, "range": "0.20 eV, 16% of their mean size (0.20 eV without RPBE)"}, "top_above_the_free_molecule_eV": {"rev-vdW-DF2": -0.43, "r²SCAN+rVV10": -0.51, "optB88-vdW": -0.47, "RPBE": 0.25, "range": "0.76 eV, 183% of their mean size (0.08 eV without RPBE)", "signs": "differ, but only by RPBE's"}, "reaction_energy_eV": {"rev-vdW-DF2": 0.35, "r²SCAN+rVV10": 0.37, "optB88-vdW": 0.27, "RPBE": 0.35, "range": "0.10 eV, 30% of their mean size (0.10 eV without RPBE)", "signs": "agree"}, "rates": {"about": "By transition-state theory, at kT/h over the highest in free energy of the top and the two sides, with no tunnelling, diffusion or count of equivalent paths. Where two fragments meet, a constant is per site, and is to be multiplied by both coverages. The adsorbate's atoms vibrate harmonically on a rigid slab, with imaginary modes and those under 50 cm⁻¹ raised to that, which understates the entropy of what is loosely bound.", "°C": [200, 300, 400], "forward": {"rev-vdW-DF2_zero_point_change_to_the_top_eV": -0.08, "rev-vdW-DF2_prefactor_over_the_top_at_300_°C_per_s": "1.2e+13", "log10_rate_constant_per_s": {"rev-vdW-DF2": [1.0, 3.2, 4.7], "r²SCAN+rVV10": [-0.5, 1.9, 3.6], "optB88-vdW": [1.6, 3.7, 5.1], "RPBE": [0.9, 3.1, 4.7], "range": [2.1, 1.8, 1.5], "range_without_RPBE": [2.1, 1.8, 1.5]}}, "backward": {"rev-vdW-DF2_zero_point_change_to_the_top_eV": -0.02, "rev-vdW-DF2_prefactor_over_the_top_at_300_°C_per_s": "8.0e+12", "log10_rate_constant_per_s": {"rev-vdW-DF2": [4.1, 5.7, 6.8], "r²SCAN+rVV10": [2.8, 4.6, 5.8], "optB88-vdW": [3.8, 5.4, 6.6], "RPBE": [4.0, 5.6, 6.7], "range": [1.3, 1.1, 1.0], "range_without_RPBE": [1.3, 1.1, 1.0]}}, "from_the_gas": {"about": "Of an ideal gas that is trapped at every collision, and then either leaves or takes this step, on 15 sites a nm².", "collisions_per_site_and_s_at_10_Pa": [15000.0, 13000.0, 12000.0], "log10_chance_per_collision": {"rev-vdW-DF2": [-0.2, -0.6, -1.0], "r²SCAN+rVV10": [0.0, -0.2, -0.5], "optB88-vdW": [-0.1, -0.4, -0.7], "RPBE": [-7.0, -6.4, -6.0], "range": [7.0, 6.2, 5.5], "range_without_RPBE": [0.2, 0.4, 0.5]}}}, "in_rev-vdW-DF2": {"apart": {"HCHO*": "C to 1 Rh and 1 Si; O to 1 Si", "CH2*": "C to 1 Rh and 1 Si", "O*": "O to 1 Rh and 1 Si"}, "along_the_path": {"before": {"eV_against_the_top_on_the_structures_mesh": -1.21, "parting_C1–O4_Å": 1.43, "bonded": "C to 1 Rh and 1 Si; O to 1 Si"}, "top": {"eV_against_the_top_on_the_structures_mesh": 0.0, "parting_C1–O4_Å": 2.26, "bonded": "C to 2 Rh; O to 1 Si"}, "after": {"eV_against_the_top_on_the_structures_mesh": -0.32, "parting_C1–O4_Å": 3.15, "bonded": "C to 2 Rh; O to 1 Si"}}, "at_the_top": {"bonds_to_the_slab_Å": {"C1–Rh(s)": [2.03, 2.34], "O4–Si(s)": [1.59]}, "own_bonds_Å": {"C1–H2": 1.09, "C1–H3": 1.1}, "bader_charge_e": -1.3, "bader_charges_e": {"C1": -0.19, "H2": 0.07, "H3": 0.09, "O4": -1.27}, "work_function_eV": {"clean": 4.84, "with_it": 5.18}, "d_band_centre_of_the_bonded_atoms_when_clean_eV": -2.06, "largest_move_of_a_slab_atom_Å": 0.36, "wavenumbers_cm-1": "340i 136 158 231 497 696 716 779 881 1332 2977 3079", "structure_Å": "C1 0.00 0.00 1.05; H2 0.49 0.60 1.82; H3 -0.89 -0.51 1.43; O4 0.66 -2.00 1.88; Rh(s) 0.98 -0.11 -0.72; Rh(s) -1.53 0.93 -0.45; Si(s) 0.83 -2.41 0.35"}}, "notes": ["No barrier was sought between the gas and its adsorbed state."], "run_times": ["a search for a fragment's poses with the learned potential PET-MAD (100 atoms): 216 s on 16 vCPUs (AMD EPYC).", "a search for a step's saddles with the learned potential PET-MAD (100 atoms): 938 s on 16 vCPUs (AMD EPYC).", "rev-vdW-DF2 search for a saddle and its ends in our DFT code, with the learned potential PET-MAD choosing the steps, 2 runs (100 atoms): 515 to 774 s each on 16 vCPUs (AMD EPYC).", "rev-vdW-DF2 relaxation of a slab in our DFT code (96 atoms): 34 s on 16 vCPUs (AMD EPYC).", "rev-vdW-DF2 single point on a slab in our DFT code, with a search for lower electronic states, 3 runs (96 to 100 atoms): 20 to 387 s each on 16 vCPUs (AMD EPYC).", "r²SCAN+rVV10 single point on a slab in our DFT code, with a search for lower electronic states, 2 runs (96 to 100 atoms): 98 to 151 s each on 16 vCPUs (AMD EPYC).", "optB88-vdW single point on a slab in our DFT code, with a search for lower electronic states, 2 runs (96 to 100 atoms): 34 to 53 s each on 16 vCPUs (AMD EPYC, Intel Xeon).", "RPBE single point on a slab in our DFT code, with a search for lower electronic states, 2 runs (96 to 100 atoms): 19 to 32 s each on 16 vCPUs (AMD EPYC, Intel Xeon).", "searches for saddles and their ends with a learned potential, and not DFT (100 atoms): 26 s on one shared H100.", "rev-vdW-DF2 force constants of an adsorbate by finite differences in our DFT code (100 atoms): 378 s on 16 vCPUs (AMD EPYC)."]}